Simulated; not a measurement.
{"formula": "CdTe", "space_group": "F-43m", "property": "a dopant's or impurity's charge states, levels and formation energy", "of": {"defect": "Pd on Cd's site"}, "series": ["Guests on Cd's site in CdTe (F-43m)", "Pd on Cd's site in different crystals"], "results": {"r²SCAN+rVV10": {"method": {"name": "r²SCAN+rVV10 supercell at one k-point, searched from several starting structures in PBEsol, corrected for its size, and set against HSE06's band edges, with the energies of the states that are stable or nearly so from a larger supercell of 128 atoms at four k-points", "program": "VASP 6.6.1 for the supercells and the alignment of the band edges, and our DFT code for the host's permittivities, gap in HSE06 and competing phases, with our own scripts for the search, the relaxations and the size correction", "known_error": "As it's run here, against 33 measured levels of 4d and 5d metals on a site (21 in Si or Ge), this method was 0.18 eV off on average, or 14% of the gap (35% at worst), and mostly too high, where guessing mid-gap is 26% off. Any that it didn't find in the gap (5) count as at its edge. That passed our mark. The tests of the method as it's run here weren't blind: the calculation, and our rules for which values count, were refined after results on those cases had been seen, though nothing was fitted to them. Formation energies were checked only for 8 interstitial 3d metals in Si, and were 0.43 eV (16%) from measured ones on average, and mostly too low.", "formation_energies": "They are VASP's, all raised by 0.03 eV, which is our DFT code's difference from it on single points at a charge of 0, each with its own elements. That is because VASP's PAW files here are lighter."}, "values": {"host_band_gap_in_HSE06_eV": 1.57, "stable_charges": [1, 0, -1, -2], "transition_levels": [{"charges": "+1/0", "above_valence_band_eV": 0.31, "below_conduction_band_eV": 1.27}, {"charges": "0/-1", "above_valence_band_eV": 0.88, "below_conduction_band_eV": 0.69}, {"charges": "-1/-2", "above_valence_band_eV": 1.51, "below_conduction_band_eV": 0.07}], "formation_energy_with_fermi_level_at_valence_band_top_eV": {"+2": 1.85, "+1": 1.37, "0": 1.68, "-1": 2.56, "-2": 4.06}, "formation_energy_with_fermi_level_in_mid_gap_eV": 1.68, "growth_for_these_energies": {"favours_the_defect": "most", "chemical_potentials_from_elements_at_0_K_eV": {"Pd": -0.45, "Cd": -0.74}, "in_equilibrium_with": ["solid PdTe₂ from the Materials Project", "solid Pd₃Te₂ from OQMD"]}, "unpaired_electrons": {"+1": 3, "0": 2, "-1": 1, "-2": 0}, "capture_of_a_carrier": {"charge_before": -1, "captures": "hole", "zero_phonon_line_eV": 0.88, "relaxation_energy_eV": 0.16, "mean_phonon_energy_meV": 12, "huang_rhys_factor": 13.4, "classical_barrier_to_nonradiative_capture_eV": 0.78, "emission_peak_if_radiative_eV": 0.72, "emission_width_at_300_K_eV": 0.22}}, "bader_charges": {"method": "Bader's partition of r²SCAN+rVV10's density in our DFT code, on VASP's structures and spins, in units of e. They are usually much smaller than formal charges.", "by_the_cell's_charge": {"+1": {"guest": 0.03, "atom_that_it_replaces": 0.61, "nearest_neighbours": [{"element": "Te", "count": 4, "mean_charge": -0.4, "in_the_perfect_crystal": -0.61}]}, "0": {"guest": -0.01, "atom_that_it_replaces": 0.61, "nearest_neighbours": [{"element": "Te", "count": 4, "mean_charge": -0.45, "in_the_perfect_crystal": -0.61}]}, "−1": {"guest": -0.11, "atom_that_it_replaces": 0.61, "nearest_neighbours": [{"element": "Te", "count": 4, "mean_charge": -0.48, "in_the_perfect_crystal": -0.61}]}, "−2": {"guest": -0.29, "atom_that_it_replaces": 0.61, "nearest_neighbours": [{"element": "Te", "count": 4, "mean_charge": -0.48, "in_the_perfect_crystal": -0.61}]}}}, "second_code": {"method": "Our DFT code repeated the stable states in r²SCAN+rVV10 as single points on VASP's structures and spins, with its own PAW files and its own energies of the elements. It then searched each for a lower electronic state, with the spin free and the atoms held. The structures, the band edges, any change in a larger supercell and any hydrogen-like estimate are taken from the first calculation, so those aren't checked.", "levels_above_valence_band": {"(+1/0)": {"VASP_eV": 0.31, "dft_eV": 0.31, "difference_as_percent_of_the_gap": -0.1}, "(0/−1)": {"VASP_eV": 0.88, "dft_eV": 0.88, "difference_as_percent_of_the_gap": -0.2}, "(−1/−2)": {"VASP_eV": 1.51, "dft_eV": 1.51, "difference_as_percent_of_the_gap": 0.4}}, "formation_energy_from_the_elements_in_mid_gap": {"VASP_eV": 1.92, "dft_eV": 1.96, "difference_as_percent": 1.8}, "search_by_charge": {"+1": "It found no state more than 0.05 eV lower.", "0": "It found no state more than 0.05 eV lower.", "−1": "It found no state more than 0.05 eV lower.", "−2": "It found no state more than 0.05 eV lower."}}, "g0w0": {"method": "Our DFT code ran G₀W₀ from r²SCAN, without spin–orbit coupling, on the host's own cell, with a k-mesh of 4×4×4, and on the defect's closed shells, with the supercell's 54 sites and one k-point. A closed shell's quasiparticle gives the level with the atoms held, and our own code corrects that for the cell's size, taking its charge as a point. VASP's energy of the relaxation that follows is added where an electron leaves, and subtracted where one arrives. A level that takes several electrons at once is the mean of its steps. These levels weren't converged in the cell's size or checked against measurements, and a d or f level can depend strongly on the functional from which G₀W₀ starts.", "host's_gap_eV": 1.75, "levels": {"(−1/−2)": {"r²SCAN+rVV10's_level_as_percent_of_HSE06's_gap": 96, "G₀W₀'s_level_above_its_valence_band_eV": 1.76, "as_percent_of_its_gap": 100, "steps": [{"from_charge": -2, "to_charge": -1, "G₀W₀'s_level_with_the_atoms_held_eV": 1.72, "r²SCAN+rVV10's_relaxation_energy_eV": 0.17, "change_in_a_larger_supercell_eV": -0.12}]}}}}, "HSE06": {"method": {"name": "HSE06 supercell at one k-point, with the atoms relaxed from where r²SCAN+rVV10 left them after a search in PBEsol, and corrected for its size, with r²SCAN+rVV10's changes of energy in a larger supercell of 128 atoms at four k-points", "program": "Our DFT code, after the semilocal runs in VASP 6.6.1, with our own scripts for the search, the relaxations and the size correction", "known_error": "As it's run here, against 33 measured levels of 4d and 5d metals on a site (21 in Si or Ge), this method was 0.12 eV off on average, or 10% of the gap (32% at worst), and mostly too high, where guessing mid-gap is 26% off. Any that it didn't find in the gap (6) count as at its edge. That passed our mark. The tests of the method as it's run here weren't blind: the calculation, and our rules for which values count, were refined after results on those cases had been seen, though nothing was fitted to them."}, "values": {"host_band_gap_eV": 1.58, "stable_charges": [1, 0, -1, -2], "transition_levels": [{"charges": "+1/0", "above_valence_band_eV": 0.13, "below_conduction_band_eV": 1.45}, {"charges": "0/-1", "above_valence_band_eV": 0.74, "below_conduction_band_eV": 0.84}, {"charges": "-1/-2", "above_valence_band_eV": 1.57, "below_conduction_band_eV": 0.01}], "capture_of_a_carrier": {"check_of_the_relaxation_energy": {"method": "r²SCAN+rVV10 in VASP, on its own structures, corrected for each cell's size", "in_the_first_supercell_at_one_k_point_eV": 0.18, "in_128_atoms_with_four_k_points_eV": 0.14}, "charge_before": 0, "captures": "electron", "zero_phonon_line_eV": 0.84, "relaxation_energy_eV": 0.19, "mean_phonon_energy_meV": 14, "huang_rhys_factor": 14.1, "classical_barrier_to_nonradiative_capture_eV": 0.54, "emission_peak_if_radiative_eV": 0.64, "emission_width_at_300_K_eV": 0.24}}}, "DD-RSH-CAM": {"method": {"name": "DD-RSH-CAM supercell at one k-point, with the atoms relaxed from where r²SCAN+rVV10 left them after a search in PBEsol, and corrected for its size, with r²SCAN+rVV10's changes of energy in a larger supercell of 128 atoms at four k-points", "program": "Our DFT code, after the semilocal runs in VASP 6.6.1, with our own scripts for the search, the relaxations and the size correction", "known_error": "As it's run here, against 31 measured levels of 4d and 5d metals on a site (21 in Si or Ge), this method was 0.17 eV off on average, or 13% of the gap (32% at worst), and mostly too high, where guessing mid-gap is 25% off. Any that it didn't find in the gap (6) count as at its edge. That passed our mark. It gave no value for 2 more. The tests of the method as it's run here weren't blind: the calculation, and our rules for which values count, were refined after results on those cases had been seen, though nothing was fitted to them."}, "values": {"host_band_gap_eV": 1.96, "stable_charges": [1, 0, -1, -2], "transition_levels": [{"charges": "+1/0", "above_valence_band_eV": 0.2, "below_conduction_band_eV": 1.76}, {"charges": "0/-1", "above_valence_band_eV": 0.84, "below_conduction_band_eV": 1.12}, {"charges": "-1/-2", "above_valence_band_eV": 1.93, "below_conduction_band_eV": 0.03}], "capture_of_a_carrier": {"check_of_the_relaxation_energy": {"method": "r²SCAN+rVV10 in VASP, on its own structures, corrected for each cell's size", "in_the_first_supercell_at_one_k_point_eV": 0.18, "in_128_atoms_with_four_k_points_eV": 0.14}, "charge_before": 0, "captures": "electron", "zero_phonon_line_eV": 1.12, "relaxation_energy_eV": 0.22, "mean_phonon_energy_meV": 14, "huang_rhys_factor": 15.3, "classical_barrier_to_nonradiative_capture_eV": 0.93, "emission_peak_if_radiative_eV": 0.9, "emission_width_at_300_K_eV": 0.25}}}}, "formation_energy_from_the_elements_in_mid_gap": {"about": "The guest comes from its element at 0 K, and any atom that it replaces returns to its own, so no compound limits their chemical potentials. The Fermi level is in the middle of HSE06's gap, and each method has its own lowest charge there. The elements have r²SCAN's structures and magnetic orders in each method, but for weak moments and moves worth under 0.05 eV, and any change that r²SCAN found in a larger supercell is added in each. Unless it's noted otherwise, the r²SCAN and rev-vdW-DF2 values are VASP's, shifted by our DFT code's difference from it on single points in r²SCAN. The HSE06 value comes from the same code and supercells as its levels, with no dispersion forces. The rev-vdW-DF2 value comes from single points in VASP on r²SCAN's structures and spins, at each charge within 0.5 eV of the lowest in r²SCAN. HSE06's and rev-vdW-DF2's formation energies haven't been checked against measurements. The charge in mid-gap is 0 in r²SCAN+rVV10, −1 in HSE06, 0 in rev-vdW-DF2. HSE06's value rests on elemental Pd, and a hybrid is poorly suited to a metal with partly filled d bands.", "r²SCAN+rVV10": {"program": "VASP, shifted towards our DFT code", "charge": 0, "energy_eV": 1.96}, "HSE06": {"program": "our DFT code", "charge": -1, "energy_eV": 1.63, "by_charge_with_fermi_level_at_valence_band_top_eV": {"+1": 1.55, "0": 1.68, "−1": 2.42, "−2": 3.98}}, "rev-vdW-DF2": {"program": "VASP, shifted towards our DFT code", "charge": 0, "energy_eV": 1.7}, "agreement": {"on_the_sign": "they agree", "spread_eV": 0.33, "spread_as_percent_of_the_mean_size": 19}}, "explaining_quantities": {"about": "These are for the first supercell, and the charges that came out stable, except those whose energy is only an estimate. Each functional relaxes from the last one's structure, and stops once it's predicted to gain under 8 meV more (16 in r²SCAN, after its first step), so distances may be a few hundredths of an Å off its own minimum, or still the last one's. One k-point can split bonds that should be equal, by as much as 6% for a soft centre in a narrow gap, and so a splitting of that size doesn't show a real distortion. A guest's move off its site may be false too. Orbitals are Kohn–Sham ones at the supercell's one k-point, which misses the band edges, and count from that functional's own valence-band top with no correction for the cell's charge, so they aren't transition levels. The nearest atoms needn't all be bonded.", "host_band_edges_on_r²SCAN+rVV10's_structure_with_the_mean_potentials_aligned": {"r²SCAN+rVV10": {"valence_band_top_eV": 0.0, "conduction_band_bottom_eV": 1.17}, "HSE06": {"valence_band_top_eV": -0.25, "conduction_band_bottom_eV": 1.32}}, "host_static_permittivity_in_r²SCAN_principal_values": [10.4, 10.4, 10.4], "r²SCAN+rVV10": {"moments_and_shares": "within VASP's atomic spheres", "nearest_atoms_of_the_replaced_atom_Å": {"Te": [2.81, 2.82, 2.83, 2.83]}, "by_charge": {"+1": {"nearest_atoms_Å": {"Te": [2.66, 2.67, 2.67, 2.67]}, "guest_off_its_site_Å": 0.08, "largest_move_of_a_host_atom_Å": 0.2, "the_cell's_moment_μB": 3, "moment_on_the_guest_μB": 0.84, "highest_filled_orbital": {"eV": 0.02, "percent_on_the_guest": 12}, "lowest_empty_orbital": {"eV": 0.09, "percent_on_the_guest": 47}}, "0": {"nearest_atoms_Å": {"Te": [2.66, 2.66, 2.69, 2.69]}, "guest_off_its_site_Å": 0.11, "largest_move_of_a_host_atom_Å": 0.21, "the_cell's_moment_μB": 2, "moment_on_the_guest_μB": 0.71, "highest_filled_orbital": {"eV": 0.09, "percent_on_the_guest": 17}, "lowest_empty_orbital": {"eV": 0.51, "percent_on_the_guest": 52}}, "-1": {"nearest_atoms_Å": {"Te": [2.66, 2.65, 2.68, 2.68]}, "guest_off_its_site_Å": 0.02, "largest_move_of_a_host_atom_Å": 0.19, "the_cell's_moment_μB": 1, "moment_on_the_guest_μB": 0.45, "highest_filled_orbital": {"eV": 0.56, "percent_on_the_guest": 57}, "lowest_empty_orbital": {"eV": 0.94, "percent_on_the_guest": 58}}, "-2": {"nearest_atoms_Å": {"Te": [2.62, 2.63, 2.65, 2.65]}, "guest_off_its_site_Å": 0.05, "largest_move_of_a_host_atom_Å": 0.23, "the_cell's_moment_μB": 0, "highest_filled_orbital": {"eV": 1.07, "percent_on_the_guest": 62}, "lowest_empty_orbital": {"eV": 2.2, "percent_on_the_guest": 2}}}}, "HSE06": {"moments_and_shares": "Hirshfeld's and Voronoi's, in our DFT code", "nearest_atoms_of_the_replaced_atom_Å": {"Te": [2.81, 2.82, 2.83, 2.83]}, "by_charge": {"+1": {"nearest_atoms_Å": {"Te": [2.66, 2.66, 2.67, 2.67]}, "guest_off_its_site_Å": 0.07, "largest_move_of_a_host_atom_Å": 0.2, "the_cell's_moment_μB": 3, "moment_on_the_guest_μB": 0.93, "highest_filled_orbital": {"eV": -0.06, "percent_on_the_guest": 4}, "lowest_empty_orbital": {"eV": 0.48, "percent_on_the_guest": 34}}, "0": {"no_atom_moved_in_this_functional": true, "nearest_atoms_Å": {"Te": [2.66, 2.66, 2.69, 2.69]}, "guest_off_its_site_Å": 0.11, "largest_move_of_a_host_atom_Å": 0.21, "the_cell's_moment_μB": 2, "moment_on_the_guest_μB": 0.81, "highest_filled_orbital": {"eV": 0.0, "percent_on_the_guest": 6}, "lowest_empty_orbital": {"eV": 0.94, "percent_on_the_guest": 40}}, "-1": {"nearest_atoms_Å": {"Te": [2.67, 2.67, 2.71, 2.71]}, "guest_off_its_site_Å": 0.01, "largest_move_of_a_host_atom_Å": 0.18, "the_cell's_moment_μB": 1, "moment_on_the_guest_μB": 0.56, "highest_filled_orbital": {"eV": 0.34, "percent_on_the_guest": 33}, "lowest_empty_orbital": {"eV": 1.61, "percent_on_the_guest": 52}}, "-2": {"no_atom_moved_in_this_functional": true, "nearest_atoms_Å": {"Te": [2.62, 2.63, 2.65, 2.65]}, "guest_off_its_site_Å": 0.05, "largest_move_of_a_host_atom_Å": 0.23, "the_cell's_moment_μB": 0, "highest_filled_orbital": {"eV": 0.97, "percent_on_the_guest": 42}, "lowest_empty_orbital": {"eV": 2.64, "percent_on_the_guest": 1}}}}, "DD-RSH-CAM": {"moments_and_shares": "Hirshfeld's and Voronoi's, in our DFT code", "nearest_atoms_of_the_replaced_atom_Å": {"Te": [2.81, 2.82, 2.83, 2.83]}, "by_charge": {"+1": {"nearest_atoms_Å": {"Te": [2.65, 2.66, 2.67, 2.67]}, "guest_off_its_site_Å": 0.08, "largest_move_of_a_host_atom_Å": 0.22, "the_cell's_moment_μB": 3, "moment_on_the_guest_μB": 0.98, "highest_filled_orbital": {"eV": -0.09, "percent_on_the_guest": 2}, "lowest_empty_orbital": {"eV": 0.84, "percent_on_the_guest": 23}}, "0": {"nearest_atoms_Å": {"Te": [2.68, 2.69, 2.7, 2.7]}, "guest_off_its_site_Å": 0.15, "largest_move_of_a_host_atom_Å": 0.22, "the_cell's_moment_μB": 2, "moment_on_the_guest_μB": 0.94, "highest_filled_orbital": {"eV": -0.04, "percent_on_the_guest": 3}, "lowest_empty_orbital": {"eV": 1.4, "percent_on_the_guest": 41}}, "-1": {"nearest_atoms_Å": {"Te": [2.69, 2.69, 2.73, 2.74]}, "guest_off_its_site_Å": 0.01, "largest_move_of_a_host_atom_Å": 0.16, "the_cell's_moment_μB": 1, "moment_on_the_guest_μB": 0.7, "highest_filled_orbital": {"eV": 0.21, "percent_on_the_guest": 24}, "lowest_empty_orbital": {"eV": 2.47, "percent_on_the_guest": 62}}, "-2": {"no_atom_moved_in_this_functional": true, "nearest_atoms_Å": {"Te": [2.62, 2.63, 2.65, 2.65]}, "guest_off_its_site_Å": 0.05, "largest_move_of_a_host_atom_Å": 0.23, "the_cell's_moment_μB": 0, "highest_filled_orbital": {"eV": 0.93, "percent_on_the_guest": 37}, "lowest_empty_orbital": {"eV": 3.04, "percent_on_the_guest": 1}}}}}, "structure": {"host": {"relaxed_in": "r²SCAN+rVV10", "relaxed_by": "our DFT code", "cell": {"a": 6.517}, "sites": [["Cd", "4a", 0, 0, 0], ["Te", "4c", 0.25, 0.25, 0.25]], "starting_structure": "a measured one from the Crystallography Open Database"}, "defect_in_r²SCAN+rVV10": {"supercell_vectors_Å": [[9.775, 0.0, -9.775], [0.0, 9.775, -9.775], [9.775, 9.775, 0.0]], "the_16_nearest_atoms_from_the_guest_by_charge_Å": {"+1": [["Te", 1.51, 1.58, 1.52], ["Te", -1.51, 1.59, -1.51], ["Te", -1.57, -1.47, 1.58], ["Te", 1.58, -1.47, -1.57], ["Cd", -3.25, -3.15, 0.0], ["Cd", 0.0, -3.15, -3.25], ["Cd", 3.26, -3.15, 0.01], ["Cd", 0.01, -3.15, 3.27], ["Cd", -3.24, 0.08, -3.24], ["Cd", 3.25, 0.09, 3.25], ["Cd", -3.26, 0.13, 3.27], ["Cd", 3.27, 0.13, -3.26], ["Cd", -3.24, 3.31, 0.02], ["Cd", 0.01, 3.31, -3.24], ["Cd", 3.25, 3.31, 0.0], ["Cd", 0.0, 3.31, 3.25]], "0": [["Te", -1.62, 1.34, -1.62], ["Te", 1.62, 1.36, 1.63], ["Te", -1.52, -1.62, 1.52], ["Te", 1.51, -1.62, -1.53], ["Cd", -3.23, 3.08, -0.04], ["Cd", -0.04, 3.09, -3.23], ["Cd", 3.24, 3.09, 0.05], ["Cd", 0.05, 3.09, 3.25], ["Cd", -3.23, -0.1, 3.24], ["Cd", 3.23, -0.1, -3.24], ["Cd", 3.22, -3.31, -0.01], ["Cd", -0.01, -3.31, 3.23], ["Cd", -3.22, -3.32, 0.01], ["Cd", 0.01, -3.31, -3.23], ["Cd", 3.3, -0.11, 3.3], ["Cd", -3.3, -0.13, -3.3]], "-1": [["Te", -1.49, -1.6, 1.51], ["Te", 1.5, -1.59, -1.5], ["Te", 1.54, 1.55, 1.55], ["Te", -1.54, 1.55, -1.55], ["Cd", -3.17, -0.03, 3.18], ["Cd", 3.19, -0.03, -3.18], ["Cd", -3.21, 0.08, -3.21], ["Cd", 3.22, 0.09, 3.22], ["Cd", -3.22, -3.23, 0.03], ["Cd", -3.2, 3.25, -0.06], ["Cd", 3.21, 3.24, 0.07], ["Cd", 3.23, -3.23, -0.02], ["Cd", 0.04, -3.23, -3.23], ["Cd", 0.07, 3.25, 3.21], ["Cd", -0.05, 3.25, -3.21], ["Cd", -0.02, -3.23, 3.24]], "-2": [["Te", 1.5, 1.54, 1.49], ["Te", -1.5, 1.54, -1.5], ["Te", -1.55, -1.49, 1.54], ["Te", 1.54, -1.49, -1.55], ["Cd", 3.18, 0.14, 3.18], ["Cd", -3.22, -3.16, 0.09], ["Cd", -0.1, -3.17, 3.2], ["Cd", 0.09, -3.16, -3.22], ["Cd", 3.21, -3.17, -0.1], ["Cd", -3.19, 0.15, -3.19], ["Cd", 0.07, 3.24, 3.17], ["Cd", 3.18, 3.24, 0.07], ["Cd", 3.21, -0.03, -3.23], ["Cd", -0.09, 3.24, -3.2], ["Cd", -3.23, -0.03, 3.21], ["Cd", -3.2, 3.24, -0.09]]}}}, "notes": {"on all the methods": ["Charges from +2 to −2 were calculated, in a supercell of 54 atoms whose images lie 13.8 Å apart. There, at one mean-value k-point, away from Γ, VASP relaxed 46 defect structures with PBEsol, and then, with r²SCAN+rVV10, the best at each charge that the defect held. A relaxation stops, often at its first step in the second functional, once it is predicted to gain under 4 meV more in the first or 8 meV in the second (16 after its first step), and that gain is counted. One that runs out of steps may have up to 50 meV left. The size correction (after Kumagai and Oba) uses a static permittivity of 10.4. Of the structures in PBEsol, 28 began from random distortions, at charges of +2, +1, 0, −1 and −2. Where PBEsol left other forms near the best there, the lowest few were relaxed in r²SCAN+rVV10 too. That stage found no clearly lower state that is counted.", "An electron that might trap itself beside it wasn't sought.", "Only the nearest neighbours are listed, so longer bonds may be left out.", "Every value leaves out spin–orbit coupling, which in r²SCAN+rVV10 narrows the host's gap by 0.26 eV (22%).", "The host was relaxed with its symmetry kept. On a coarser k-mesh that both codes took, VASP's gap with the supercell's PAW files differs from our DFT code's in HSE06 by −0.092 eV (−5.8%), and in DD-RSH-CAM by −0.060 eV (−3.1%). The conduction-band bottom is set by our DFT code's gap, so depths below it from VASP's cells would change by as much against VASP's own.", "DD-RSH-CAM's share of exact exchange comes from the electronic permittivity in r²SCAN, and wasn't made self-consistent. Fitted to the screening in the random-phase approximation on r²SCAN's bands, its inverse range is 1.14 Å⁻¹.", "The search can still miss a lower structure. In 91 settled defects of a random sample, twelve further random starting structures at each charge that they held lowered the least energy at some Fermi level by over 0.1 eV in 11, in r²SCAN's first supercell. The median of those falls was 0.4 eV (17% of the gap), and the largest 1.9 eV. Counting unstable charges too, 27 of 424 states fell by over 0.1 eV. This record's values include no such further random structures.", "To scale any error here, 0.1 eV is 6.3% of this crystal's gap in HSE06. The tests and other runs of ours that the methods' notes cite mostly used earlier builds of the programs."], "on r²SCAN+rVV10": ["Aligned by the mean electrostatic potential, HSE06's valence-band top lies 0.25 eV below r²SCAN+rVV10's, and its conduction-band bottom 0.15 eV above r²SCAN+rVV10's, whose gap is 1.17 eV with the supercell's settings. Unless it is said below, a deep level stays put while those edges move, so its depth changes by that edge's shift.", "With r²SCAN+rVV10, VASP also relaxed the states that are stable or nearly so in a larger supercell, of 128 atoms whose images lie 18.4 Å apart, and corrected them likewise. That changed their energies by −0.04 eV at +1, +0.11 eV at 0, +0.09 eV at −1 and −0.03 eV at −2. In that cell they and the perfect crystal were last relaxed with four k-points in place of one, which by itself changed their energies by up to 0.06 eV. The results include those changes, while the structures and the relaxation that follows a capture are the first cell's. Any other charge takes the change of the nearest one that was repeated. Counting from the valence-band top, the first cell alone gave (+1/0) at 0.17 eV; (0/−1) at 0.90 eV. A still larger cell might move (+1/0), (−1/−2) and the formation energy by up to as much again, either way.", "At a charge of 0, with two unpaired electrons and 49% of the atoms' spin on one Pd, it has 4 Te at 2.66 to 2.69 Å, where Cd had 4 Te at 2.82 Å. At a charge of −1, with one unpaired electron and 59% of the atoms' spin on one Pd, it has 4 Te at 2.65 to 2.68 Å, where Cd had 4 Te at 2.82 Å. At a charge of +1, with three unpaired electrons and 40% of the atoms' spin on one Pd, it has 4 Te at 2.67 Å, where Cd had 4 Te at 2.82 Å. At a charge of −2, it has 4 Te at 2.62 to 2.65 Å, where Cd had 4 Te at 2.82 Å.", "At a charge of −1 the defect can capture a hole from the valence-band top, which frees 0.88 eV. The atoms then move, by 5.0 amu^½ Å in mass-weighted distance, and give 0.16 eV to phonons, so the emission peaks at 0.72 eV. Of that relaxation, 0.05 eV is the correction for the cell's size, mostly for the ions' polarisation beyond it. The motion and its forces are only those within the cell. By the forces that set off that motion, the phonons' mean energy is 12 meV, and so the Huang–Rhys factor is 13. That makes the band 0.11 eV wide at half its height in the cold, and 0.22 eV at 300 K. The two states' parabolas cross 0.78 eV up, which is the classical barrier to capture without light. Any error in HSE06's gap passes into these energies. Stiff modes rule the phonons' mean energy, so the Huang–Rhys factor is a lower bound. This isn't the light of a transition within Pd's own d or f shells, which wasn't calculated. In our tests of an earlier version of this method in GaN, emission peaks were 0.15 to 0.9 eV too low, or 4 to 26% of its gap.", "Where Pd has a partly filled d or f shell, its levels are less sure, since r²SCAN misplaces such a shell. That near the conduction-band bottom, and at so high a charge, (−1/−2) may not lie in the gap at all, given the error of the correction for the cell's size.", "At a charge of +2, where it isn't stable, the last carriers may be the band's own, which only so small a cell holds near the defect. The level (−1/−2) lies inside r²SCAN's own conduction band, and would leave the gap if it moved with that edge to HSE06's.", "The chemical potentials rest on energies at 0 K in r²SCAN+rVV10, by our DFT code, of the elements, the host and any competing phases, each relaxed within its symmetry and searched for lower magnetic states in small cells. Those phases were picked from lists of known and predicted crystals by earlier calculations and learned potentials' estimates, so one may have been missed. Unmeasured cells that seem to be only the host with a little of the guest weren't counted."], "on HSE06": ["Our DFT code then relaxed the perfect cell and six of the defect's structures in HSE06, on the same lattice but without dispersion forces. The perfect cell's atoms hardly moved. The valence-band top is the perfect cell's highest level, moved by HSE06's step from its k-point to the true top, and the gap of 1.6 eV is HSE06's by our DFT code.", "At each structure's end our DFT code searched for a lower electronic state, with the net spin free. The atoms were held in that search, so it can miss a state that is lower only once they have moved. For the states that count it found none more than 0.03 eV lower.", "With r²SCAN+rVV10, VASP also relaxed the states that are stable or nearly so in a larger supercell, of 128 atoms whose images lie 18.4 Å apart, and corrected them likewise. That changed their energies by −0.04 eV at +1, +0.11 eV at 0, +0.09 eV at −1 and −0.03 eV at −2. In that cell they and the perfect crystal were last relaxed with four k-points in place of one, which by itself changed their energies by up to 0.06 eV. HSE06 wasn't run in that cell, and its energies at those charges are given the same changes. A still larger cell might move a level by up to as much again, either way. Any other charge takes the change of the nearest one that was repeated.", "As the Fermi level rises through the gap, the defect's charge goes from +1 to 0, then −1, then −2. (+1/0) lies 0.13 eV above the valence-band top and 1.45 eV below the conduction-band bottom. (0/−1) lies 0.74 eV above the valence-band top and 0.84 eV below the conduction-band bottom. (−1/−2) lies 1.57 eV above the valence-band top and 0.01 eV below the conduction-band bottom.", "Counting from the valence-band top, the study from r²SCAN+rVV10's energies, in the same gap, has (+1/0) at 0.31 eV; (0/−1) at 0.88 eV; (−1/−2) at 1.51 eV.", "At a charge of 0, with two unpaired electrons and 41% of the atoms' spin on one Pd, it has 4 Te at 2.66 to 2.69 Å, where Cd had 4 Te at 2.82 Å. At a charge of +1, with three unpaired electrons and 31% of the atoms' spin on one Pd, it has 4 Te at 2.67 Å, where Cd had 4 Te at 2.82 Å. At a charge of −1, with one unpaired electron and 56% of the atoms' spin on one Pd, it has 4 Te at 2.67 to 2.71 Å, where Cd had 4 Te at 2.82 Å. At a charge of −2, it has 4 Te at 2.62 to 2.65 Å, where Cd had 4 Te at 2.82 Å.", "The defect's own relaxation in HSE06 gained 0.03 eV at +2, 0.01 eV at +1, 0.00 eV at 0, 0.01 eV at −1 and 0.00 eV at −2.", "At a charge of 0 the defect can capture an electron from the conduction-band bottom, which frees 0.84 eV. The atoms then move, by 4.2 amu^½ Å in mass-weighted distance, and give 0.19 eV to phonons, so the emission peaks at 0.64 eV. Of that relaxation, 0.06 eV is the correction for the cell's size, mostly for the ions' polarisation beyond it. The motion and its forces are only those within the cell. By the forces that set off that motion, the phonons' mean energy is 14 meV, and so the Huang–Rhys factor is 14. That makes the band 0.12 eV wide at half its height in the cold, and 0.24 eV at 300 K. The two states' parabolas cross 0.54 eV up, which is the classical barrier to capture without light. Any error in HSE06's gap passes into these energies. Stiff modes rule the phonons' mean energy, so the Huang–Rhys factor is a lower bound. This isn't the light of a transition within Pd's own d or f shells, which wasn't calculated. This hybrid's light, as it's calculated here, wasn't checked against measurement.", "Where Pd has a partly filled d or f shell, its levels are less sure, since its starting structures and spins come from semilocal functionals, and a hybrid too can misplace such a shell. That near the conduction-band bottom, and at so high a charge, (−1/−2) may not lie in the gap at all, given the error of the correction for the cell's size.", "The search can miss holes that are trapped on separate anions, and the hybrid was given a further start for them only where its notes say so, on one choice of atoms. So a state with several holes may lie lower than any here, by some tenths of an eV or more, which would move or add levels on the valence band's side."], "on DD-RSH-CAM": ["Our DFT code then relaxed the perfect cell and six of the defect's structures in DD-RSH-CAM, on the same lattice but without dispersion forces. The perfect cell's atoms hardly moved. The valence-band top is the perfect cell's highest level, moved by DD-RSH-CAM's step from its k-point to the true top, and the gap of 2.0 eV is DD-RSH-CAM's by our DFT code. DD-RSH-CAM's share of exact exchange falls from 100% at short range to 13% at long range, which is the inverse of the crystal's electronic permittivity, and is half way between at 0.4 Å.", "At each structure's end our DFT code searched for a lower electronic state, with the net spin free. The atoms were held in that search, so it can miss a state that is lower only once they have moved. For the states that count it found none more than 0.03 eV lower.", "With r²SCAN+rVV10, VASP also relaxed the states that are stable or nearly so in a larger supercell, of 128 atoms whose images lie 18.4 Å apart, and corrected them likewise. That changed their energies by −0.04 eV at +1, +0.11 eV at 0, +0.09 eV at −1 and −0.03 eV at −2. In that cell they and the perfect crystal were last relaxed with four k-points in place of one, which by itself changed their energies by up to 0.06 eV. DD-RSH-CAM wasn't run in that cell, and its energies at those charges are given the same changes. A still larger cell might move a level by up to as much again, either way. Any other charge takes the change of the nearest one that was repeated.", "As the Fermi level rises through the gap, the defect's charge goes from +1 to 0, then −1, then −2. (+1/0) lies 0.20 eV above the valence-band top and 1.76 eV below the conduction-band bottom. (0/−1) lies 0.84 eV above the valence-band top and 1.12 eV below the conduction-band bottom. (−1/−2) lies 1.93 eV above the valence-band top and 0.03 eV below the conduction-band bottom.", "Counting from the valence-band top, the study from r²SCAN+rVV10's energies, in HSE06's gap of 1.6 eV, has (+1/0) at 0.31 eV; (0/−1) at 0.88 eV; (−1/−2) at 1.51 eV. That puts (+1/0) 1.27 eV, (0/−1) 0.69 eV and (−1/−2) 0.07 eV below HSE06's conduction-band bottom.", "At a charge of 0, with two unpaired electrons and 47% of the atoms' spin on one Pd, it has 4 Te at 2.69 Å, where Cd had 4 Te at 2.82 Å. At a charge of +1, with three unpaired electrons and 33% of the atoms' spin on one Pd, it has 4 Te at 2.66 Å, where Cd had 4 Te at 2.82 Å. At a charge of −1, with one unpaired electron and 70% of the atoms' spin on one Pd, it has 4 Te at 2.69 to 2.74 Å, where Cd had 4 Te at 2.82 Å. At a charge of −2, it has 4 Te at 2.62 to 2.65 Å, where Cd had 4 Te at 2.82 Å.", "The defect's own relaxation in DD-RSH-CAM gained 0.06 eV at +2, 0.01 eV at +1, 0.01 eV at 0, 0.03 eV at −1 and 0.00 eV at −2.", "At a charge of 0 the defect can capture an electron from the conduction-band bottom, which frees 1.12 eV. The atoms then move, by 4.5 amu^½ Å in mass-weighted distance, and give 0.22 eV to phonons, so the emission peaks at 0.90 eV. Of that relaxation, 0.06 eV is the correction for the cell's size, mostly for the ions' polarisation beyond it. The motion and its forces are only those within the cell. By the forces that set off that motion, the phonons' mean energy is 14 meV, and so the Huang–Rhys factor is 15. That makes the band 0.13 eV wide at half its height in the cold, and 0.25 eV at 300 K. The two states' parabolas cross 0.93 eV up, which is the classical barrier to capture without light. Any error in DD-RSH-CAM's gap passes into these energies. Stiff modes rule the phonons' mean energy, so the Huang–Rhys factor is a lower bound. This isn't the light of a transition within Pd's own d or f shells, which wasn't calculated. This hybrid's light, as it's calculated here, wasn't checked against measurement.", "Where Pd has a partly filled d or f shell, its levels are less sure, since its starting structures and spins come from semilocal functionals, and a hybrid too can misplace such a shell. That near the conduction-band bottom, and at so high a charge, (−1/−2) may not lie in the gap at all, given the error of the correction for the cell's size.", "The search can miss holes that are trapped on separate anions, and the hybrid was given a further start for them only where its notes say so, on one choice of atoms. So a state with several holes may lie lower than any here, by some tenths of an eV or more, which would move or add levels on the valence band's side."]}, "run_times": ["HSE06 single point, with a search for lower states, in our DFT code (54 atoms): 20 s on one H200.", "HSE06 relaxation, with a search for lower states, in our DFT code (54 atoms): 15 s on one H200.", "HSE06 band edges of the host in our DFT code (2 atoms): 6 s on 16 vCPUs (AMD EPYC).", "HSE06 relaxation, with a search for lower states, in our DFT code, 7 runs (54 atoms): 667 to 3,516 s each on 8 vCPUs (AMD EPYC, Intel Xeon).", "DD-RSH-CAM single point, with a search for lower states, in our DFT code (54 atoms): 27 s on one H200.", "DD-RSH-CAM relaxation, with a search for lower states, in our DFT code (54 atoms): 17 s on one H200.", "DD-RSH-CAM band edges of the host in our DFT code (2 atoms): 8 s on 16 vCPUs (AMD EPYC).", "DD-RSH-CAM relaxation, with a search for lower states, in our DFT code, 7 runs (54 atoms): 908 to 16,749 s each on 8 vCPUs (AMD EPYC, Intel Xeon).", "HSE06 single point, with a search for lower states, in our DFT code (54 atoms): 1,186 s on 8 vCPUs (AMD EPYC).", "DD-RSH-CAM single point, with a search for lower states, in our DFT code (54 atoms): 1,937 s on 8 vCPUs (AMD EPYC).", "HSE06 single point of a reference in our DFT code, 2 runs (1 to 2 atoms): 12 to 22 s each on 8 vCPUs (AMD EPYC).", "r²SCAN+rVV10 single point, with a search for lower states, in our DFT code, 5 runs (54 atoms): 55 to 183 s each on 8 vCPUs (AMD EPYC, Intel Xeon).", "r²SCAN+rVV10 single point of a reference in our DFT code, 2 runs (1 to 2 atoms): 4 s each on 8 vCPUs (AMD EPYC, Intel Xeon).", "G₀W₀ of the host in our DFT code (2 atoms): 11 s on 16 vCPUs (AMD EPYC).", "G₀W₀ of a doped supercell in our DFT code (54 atoms): 477 s on 16 vCPUs (Intel Xeon)."]}